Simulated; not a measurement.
{"formula": "Hf4RhPd", "space_group": "Cmmm", "property": "orbital make-up of the electronic states", "method": {"name": "r²SCAN, with Löwdin's projections of the states", "program": "our DFT code", "known_error": "In our tests on 61 crystals, our DFT code and VASP agreed within 0.05 eV on a centre and 1 point on a share nine times in ten, but another choice of orbitals often changes a share by 10 to 60% of itself, and typically moves a centre by 0.1 eV, or by 0.3 for an early metal's d and 0.7 for a metal's p."}, "notes": ["Our DFT code projects the states on free atoms' orbitals, made orthogonal by Löwdin's method, and our own script averages over energy, so counts and shares are approximate.", "A shell's centre is the mean energy of the middle 80% of its filled states, over all its element's atoms, and its marks are the means around their 10% and 90% points. Its count includes its share of the bonds, so a formally empty shell has one too.", "Energies are from the Fermi level, and states are counted down to −12 eV, or −17 for Hf 5d. A shell may have gaps between its marks, so its centre is a mean and needn't be a level. Weight in a distant band can pull a mark far out, and the centre too.", "Densities of states are of both spins, and are converged to about 5%, except beside narrow peaks and in dips. Those at the Fermi level are averaged over about 0.1 eV, so beside a steep edge they take in its tail.", "The rest of the states lies in shells that aren't named, such as most elements' outer s, or in no orbital, as between the atoms. Most metals' empty p shells aren't projected on, so their neighbours' counts and shares take in part of that weight.", "These states are calculated without spin–orbit coupling, which would split Hf 5d."], "structure": {"cell": {"a": 4.628, "b": 10.606, "c": 4.625}, "sites": [["Hf", "4i", 0, 0.3432, 0], ["Hf", "4j", 0, 0.1557, 0.5], ["Rh", "2a", 0, 0, 0], ["Pd", "2c", 0.5, 0, 0.5]], "relaxed_in": "r²SCAN", "starting_structure": "a calculated one from the Open Quantum Materials Database"}, "values": {"filled_shells": {"Hf 5d": {"electrons_per_atom": 3.0, "centre_eV": -1.9, "lower_mark_eV": -4.4, "upper_mark_eV": -0.4}, "Rh 4d": {"electrons_per_atom": 8.3, "centre_eV": -2.99, "lower_mark_eV": -4.3, "upper_mark_eV": -1.4}, "Pd 4d": {"electrons_per_atom": 9.2, "centre_eV": -4.0, "lower_mark_eV": -4.8, "upper_mark_eV": -2.2}}, "states_at_the_fermi_level_per_eV_per_atom": 0.59, "mean_states_per_eV_per_atom_in_ranges_from_the_fermi_level": {"−1.5 to 0 eV": 0.97, "−0.3 to 0 eV": 0.65, "0 to 0.3 eV": 0.54, "0 to 1.5 eV": 0.67}, "shares_at_the_fermi_level_percent": {"Hf 5d": 67, "Rh 4d": 10, "Pd 4d": 6, "the rest": 17}, "states_at_the_fermi_level_per_eV_per_atom_of_its_element": {"Hf 5d": 0.6, "Rh 4d": 0.34, "Pd 4d": 0.21}}, "ground_state": {"method": "r²SCAN", "program": "our DFT code", "energy_above_hull_meV_per_atom": 0, "magnetic_order": "none"}, "notes_on_the_results": {"notes": ["Within 1.5 eV of the Fermi level the density of states, per eV and atom and averaged over about 0.1 eV, is highest (2.06) at −0.70 eV. It stays above half of that from −0.93 to −0.48 eV. Within 1.5 eV of the Fermi level it is lowest (0.41) at +0.35 eV."]}, "run_times": {"this_property": ["Our DFT code, r²SCAN single point with density of states (6 atoms, 648 k-points, 3,584-point k-mesh for the density of states): 28 s on 16 vCPUs (AMD EPYC)."]}}